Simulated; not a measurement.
{"formula": "Ca2ZrTiGe2O10", "space_group": "P-1", "property": "band gap under pressure", "method": {"name": "r²SCAN, from cells of slightly less and more volume with the shape and atoms relaxed, at 0 K", "program": "dft", "known_error": "In our tests of r²SCAN on nine mostly stiff crystals without moments, the gap's dE/d ln V was on average 1.0 eV from the measured one and its dE/dP 7 meV per GPa, though a soft crystal's error per GPa can be many times that."}, "notes": ["The remaining notes are on the crystal's structure and ground state.", "In a wide-gap oxide of Ti, V, Nb, Ta, Mo or W, the gap in r²SCAN is typically 0 to 15% below the measured edge of absorption, by our tests."], "values": {"gap_slope_with_pressure_meV_per_GPa": 26.1, "gap_slope_with_log_volume_eV": -2.93, "least_direct_gap_slope_with_log_volume_eV": -3.05, "hydrostatic_bulk_modulus_GPa": 112}, "structure": {"cell": {"a": 5.479, "b": 5.728, "c": 7.316, "alpha": 104.93, "beta": 101.63, "gamma": 107.1}, "sites": [["Ca", "2i", 0.3356, 0.6772, 0.7063], ["Zr", "1a", 0, 0, 0], ["Ti", "1b", 0, 0, 0.5], ["Ge", "2i", 0.3248, 0.6865, 0.2538], ["O", "2i", 0.0921, 0.9405, 0.7389], ["O", "2i", 0.0769, 0.6773, 0.3764], ["O", "2i", 0.2855, 0.3766, 0.1091], ["O", "2i", 0.3187, 0.8858, 0.1101], ["O", "2i", 0.3821, 0.2315, 0.55]], "relaxed_in": "r²SCAN", "starting_structure": "a calculated one from the Materials Project"}, "ground_state": {"method": "r²SCAN", "program": "dft", "energy_above_hull_meV_per_atom": 5, "band_gap_eV": 3.65, "magnetic_order": "none"}, "notes_on_the_results": {"notes": ["With 2% less and more volume (steps of 0.02 in ln V), and the shape and atoms relaxed, the pressure changes by +2.39 and −2.11 GPa, which is a bulk modulus of 112 GPa. Each 1% of volume changes a by 0.42%, b by 0.19% and c by 0.37%, and the angles too.", "The r²SCAN gap changes by +59 meV when squeezed and by −59 meV when stretched, so dE/d ln V is −2.93 eV and dE/dP is 26.1 meV per GPa.", "The least direct gap changes by +61 meV when squeezed and by −61 meV when stretched, so its dE/d ln V is −3.05 eV and its dE/dP is 27.1 meV per GPa."]}, "run_times": {"this_property": ["r²SCAN relaxation in a fixed cell, 11 runs (16 atoms, 210 k-points): from 22 s (3 steps) to 46 s (4 steps) on 16 vCPUs (AMD EPYC), summing to 5.7 min.", "r²SCAN single point with band energies, 3 runs (16 atoms, bands at 96 k-points): from 8 s (60 k-points) to 11 s (48 k-points) on 16 vCPUs (AMD EPYC), summing to 30 s.", "Together these used 99 vCPU-minutes."]}}